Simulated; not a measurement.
{"formula": "V2Si2O7", "space_group": "P-1", "property": "magnetic ordering temperature, exchange couplings and magnons", "method": {"name": "r²SCAN+U (U = 1 eV on V) fit to collinear orders' energies, with a classical Monte Carlo", "program": "The DFT code and UppASD 6.0.2", "known_error": "On oxides and fluorides with a U it was mostly too low, and came within a quarter of the measured ordering temperature for 7 of 9 in our first test but only 1 of 11 in a second, where it gave 0.1 to 2 times the measured one, and it was far too high for a ferromagnetic iodide."}, "notes": ["The couplings are from the energies of collinear orders, with the relaxed crystal held. 26 runs were made, in cells of up to 22 atoms. The k-meshes have 36 to 96 points.", "The magnons are from linear spin-wave theory without anisotropy.", "The Curie–Weiss temperature is much rougher than an ordering temperature, and can have the wrong sign where couplings compete.", "A coupling's neighbours are the number of such pairs that an atom of its first site has, on average.", "With the same couplings, quantum spins S would have mean-field and Curie–Weiss temperatures (S + 1)/S times as large as these classical ones.", "With a U the couplings and magnons may still be too strong. Classical spins order too low, which can hide that in the temperature.", "The remaining notes are on the crystal's structure and ground state.", "In our tests on oxides, the gap in r²SCAN with a U missed measured ones by 0.5 eV on average, and was about as often too wide as too narrow.", "r²SCAN+U can choose the wrong magnetic order, or give one to a crystal that really has none."], "caution": "The crystal's structure or ground state is in some doubt; see the notes after the results.", "structure": {"cell": {"a": 4.639, "b": 5.112, "c": 5.32, "alpha": 105.67, "beta": 96.41, "gamma": 97.98}, "sites": [["V", "2i", 0.4905, 0.3236, 0.6914], ["Si", "2i", 0.095, 0.7724, 0.7707], ["O", "1a", 0, 0, 0], ["O", "2i", 0.2252, 0.4027, 0.3922], ["O", "2i", 0.2888, 0.9319, 0.6031], ["O", "2i", 0.2901, 0.5921, 0.9131]], "relaxed_in": "r²SCAN+U (U = 1 eV on V)", "starting_structure": "a calculated one from the Alexandria database"}, "values": {"neel_temperature_K": 21, "mean_field_temperature_K": 52, "curie_weiss_temperature_K": 13, "model_keeps_the_order": true, "magnon_bandwidth_meV": 22, "fastest_magnon_speed_km_per_s": 3.4, "slowest_magnon_speed_km_per_s": 0.67, "mean_spins_with_what_they_induce_μB": {"V": 2.0}, "chief_couplings": [{"pair": "V–V", "distance_Å": 3.06, "neighbours": 1, "spins": "opposed", "J_meV": -1.93}, {"pair": "V–V", "distance_Å": 3.28, "neighbours": 1, "spins": "parallel", "J_meV": 7.43}, {"pair": "V–V", "distance_Å": 3.4, "neighbours": 1, "spins": "opposed", "J_meV": -3.65}, {"pair": "V–V", "distance_Å": 4.64, "neighbours": 2, "spins": "parallel", "J_meV": 0.14}, {"pair": "V–V", "distance_Å": 5.09, "neighbours": 1, "spins": "opposed", "J_meV": 0.02}, {"pair": "V–V", "distance_Å": 5.11, "neighbours": 2, "spins": "parallel", "J_meV": 0.41}, {"pair": "V–V", "distance_Å": 5.23, "neighbours": 1, "spins": "parallel", "J_meV": 0.13}, {"pair": "V–V", "distance_Å": 5.26, "neighbours": 1, "spins": "parallel", "J_meV": -0.45}, {"pair": "V–V", "distance_Å": 5.32, "neighbours": 2, "spins": "opposed", "J_meV": 0.14}, {"pair": "V–V", "distance_Å": 5.5, "neighbours": 1, "spins": "opposed", "J_meV": 0.18}, {"pair": "V–V", "distance_Å": 6.3, "neighbours": 2, "spins": "opposed", "J_meV": 0.02}, {"pair": "V–V", "distance_Å": 6.41, "neighbours": 2, "spins": "parallel", "J_meV": 0.11}, {"pair": "V–V", "distance_Å": 6.66, "neighbours": 2, "spins": "opposed", "J_meV": 0.03}, {"pair": "V–V", "distance_Å": 6.89, "neighbours": 1, "spins": "parallel", "J_meV": -0.03}, {"pair": "V–V", "distance_Å": 7.01, "neighbours": 2, "spins": "opposed", "J_meV": 0.01}]}, "ground_state": {"method": "r²SCAN+U", "program": "dft", "energy_above_hull_meV_per_atom": 44, "magnetic_order": "antiferromagnetic"}, "notes_on_the_results": {"notes": ["They are fitted to E = −Σ J e·e over pairs of unit vectors, so a positive J favours parallel spins. There are 15 couplings, out to 7.0 Å, which take in those of longer bonds. The fit has no separate term for 4 bonds within that reach. The fit misses the energies by 0.01 meV per spin, where those energies span 13 meV per spin.", "All of one atom's couplings add up to: V +13.3 meV. In such a sum each counts as positive where it favours this order. In the model, parallel spins lie 5.0 meV per spin above this order, with the structure held.", "In the model this order is stable against every small turn, so no spiral, canting or other order lies lower.", "The remaining notes are on the crystal's structure and ground state.", "Learned potentials relaxed some other structures of this formula and put them higher, and DFT didn't calculate them, so one may still be lower."]}, "run_times": {"this_property": ["r²SCAN+U single point, 24 runs (22 atoms, spin-polarised): from 6 s (50 k-points) to 16 s (48 k-points) on 16 vCPUs, summing to 4.0 min.", "r²SCAN+U single point, 2 runs (11 atoms, 96 k-points, spin-polarised): 18 to 23 s each on 4 vCPUs (AMD EPYC).", "UppASD, classical Heisenberg Monte Carlo temperature scan with the model's ground state and spin waves (4 spins and 44 couplings per cell, supercells of some thousands of spins): 20 s on 16 vCPUs (AMD EPYC).", "Together these used 72 vCPU-minutes."]}}